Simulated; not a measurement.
{"material": "amorphous Hf₄₇Zr₄₀Ti₁₃ oxide", "nominal_atomic_percent": {"Hf": 15.67, "O": 66.67, "Ti": 4.33, "Zr": 13.33}, "how_its_cells_were_made": "The learned potential PET-MAD-S 1.6 cooled 6 melts of about 100 atoms (starting temperature 3800 to 4400 K) at 84 to 97 K/ps, with its pressure corrected to DFT's, to 45% of their starting temperature, and then to 300 K in a few ps. VASP, in r²SCAN+rVV10 without spin, then relaxed each glass's atoms and volume at 0 K. Springs kept the hot anions from pairing. So fast a quench leaves more disorder than a real glass has, and the composition may really crystallise or unmix.", "cell": "Number 3 of 6. One cell's values scatter about the glass's.", "atoms_in_the_cell": {"Hf": 16, "O": 68, "Ti": 4, "Zr": 14}, "structure": {"method": "A learned potential's quench, last relaxed in r²SCAN+rVV10 by our DFT code.", "cubic_cell_side_angstrom": 10.773, "positions_angstrom": {"Hf": [[0.78, 5.63, 4.46], [10.49, 2.77, 5.23], [6.61, 6.88, 8.0], [8.42, 9.62, 8.83], [9.31, 6.48, 9.71], [1.39, 4.93, 10.14], [5.1, 9.88, 9.43], [0.15, 0.53, 0.32], [0.01, 7.78, 7.16], [7.44, 4.21, 5.79], [0.12, 10.69, 3.62], [6.81, 7.54, 1.09], [3.65, 3.85, 5.33], [4.06, 4.84, 2.35], [6.74, 1.68, 8.4], [6.09, 9.66, 3.66]], "O": [[7.21, 9.45, 1.84], [10.29, 9.69, 7.91], [1.97, 6.95, 6.03], [9.16, 10.66, 10.43], [1.73, 0.96, 1.57], [3.94, 0.39, 10.61], [1.03, 1.77, 3.91], [8.27, 8.12, 10.43], [8.23, 2.72, 4.53], [5.46, 4.63, 6.0], [1.75, 7.02, 3.35], [3.61, 1.85, 5.24], [8.09, 0.4, 7.49], [6.75, 2.4, 6.55], [0.5, 1.88, 6.97], [9.76, 0.76, 2.02], [1.76, 8.7, 7.78], [2.84, 6.07, 9.09], [2.69, 0.82, 7.8], [10.02, 8.96, 2.9], [7.99, 9.48, 4.84], [3.86, 8.36, 9.04], [4.51, 10.35, 2.68], [0.7, 3.67, 1.17], [8.8, 7.66, 7.99], [10.11, 6.77, 5.48], [7.01, 7.52, 3.34], [8.19, 2.64, 9.49], [0.82, 9.49, 0.48], [9.3, 3.7, 6.7], [10.35, 4.13, 3.65], [8.13, 5.87, 0.76], [5.88, 6.36, 9.95], [9.94, 4.46, 10.14], [4.79, 7.01, 6.96], [6.53, 8.84, 8.31], [6.21, 1.68, 1.14], [2.9, 5.4, 0.76], [3.43, 3.49, 7.29], [3.95, 5.72, 4.26], [5.76, 10.77, 5.39], [0.59, 9.35, 5.36], [0.39, 1.63, 9.47], [7.12, 0.83, 3.32], [1.32, 4.12, 5.64], [1.84, 9.6, 3.12], [4.95, 3.37, 3.65], [3.0, 10.02, 5.85], [6.83, 0.11, 9.91], [7.06, 4.9, 3.91], [7.84, 5.34, 8.79], [3.41, 2.86, 1.72], [7.34, 6.38, 6.11], [4.7, 8.3, 4.46], [0.18, 6.38, 0.49], [5.68, 3.14, 9.43], [0.95, 4.04, 8.38], [10.01, 6.47, 2.87], [2.76, 3.14, 9.91], [5.29, 8.7, 0.32], [2.29, 4.23, 3.4], [9.81, 0.76, 5.11], [5.62, 4.06, 1.14], [2.76, 8.11, 1.11], [5.13, 0.55, 7.97], [5.11, 6.54, 1.76], [8.25, 3.4, 1.47], [0.26, 6.52, 8.66]], "Ti": [[1.71, 2.75, 2.41], [3.07, 7.28, 7.74], [4.18, 0.57, 6.28], [2.22, 2.62, 8.19]], "Zr": [[8.89, 7.8, 4.15], [4.45, 2.38, 0.12], [6.72, 2.93, 2.88], [7.75, 0.81, 5.42], [0.7, 7.89, 1.79], [5.7, 6.46, 4.81], [10.0, 3.01, 8.54], [1.12, 10.6, 7.0], [4.0, 6.97, 10.71], [3.08, 10.1, 1.43], [2.64, 8.41, 4.63], [9.76, 4.76, 1.7], [7.78, 0.42, 1.15], [7.16, 4.22, 10.49]]}}, "density": {"method": "The volume that VASP's r²SCAN+rVV10 gave after the learned potential's quench.", "known_error": "It was 4% from the measured density (root mean square) in 45 oxide glasses and dense films.", "g_per_cm3": 7.19}, "thermal_conductivity": {"method": "Calculated by the harmonic theory of Allen and Feldman, in r²SCAN+rVV10 without spin, by our plane-wave PAW DFT code. That relaxed the cell's atoms again at its volume, to 0.003 eV/Å, and found its force constants by perturbation theory, at 500 eV and Γ. They were interpolated to 4×4×4 wavevectors, with the long-ranged forces of the Born charges. A mode's diffusivity sums its couplings to the others by the heat flux, and we gave that sum's delta function a Gaussian's standard deviation of 1.1 meV, which is four spacings of the lower half of the modes. The modes have Bose–Einstein statistics, and the structure is frozen at every temperature. Anharmonicity, the long free paths of sound waves, any electrons' heat and a film's interfaces are left out.", "known_error": "It usually reads low, and it failed its check on films. For about 55 bulk oxide glasses at room temperature, it gave a median 0.8 of the measured value, and 0.65 to 1.1 for eight in ten. About a quarter of those were measured as diffusivities, which we multiplied by our own heat capacities. For 19 oxide and nitride films the median was 0.8 too, but that range was 0.5 to 1.6, and it predicted the changes between one laboratory's films no better than assuming none. In–Zn and In–Ga–Zn oxides read 0.45 to 0.75, and no oxide of Hf or Zr could be checked. Other temperatures are nearly unchecked, and the cold values can be much lower still, as Si₃N₄'s was at 100 K.", "at_300_k_w_per_m_k": 0.894, "along_x_y_and_z_at_300_k_w_per_m_k": [0.912, 0.926, 0.844], "by_temperature_w_per_m_k": {"100 K": 0.415, "150 K": 0.593, "200 K": 0.727, "250 K": 0.825, "300 K": 0.894, "400 K": 0.981, "500 K": 1.03, "600 K": 1.06}}, "dielectric_response": {"method": "Perturbation theory in r²SCAN+rVV10 by our DFT code, on a shifted 2×2×2 mesh, with the ions' part from the harmonic modes at Γ. One soft mode can dominate that part in a cell.", "known_error": "These weren't themselves checked against measurements. In 356 oxide cells both constants were a median 2% above those of a method in VASP, whose static constant erred by about 25% against measured oxides. That one was 1.6 to 1.8 times too high for five of nine films with much La or Zr, and only 0.4 to 0.6 of the four highest measured constants, those of Nb₂O₅, SrTa₂O₆, LaLuO₃ and a bismuth borate.", "electronic_dielectric_constant": 4.64, "static_dielectric_constant": 22.0, "mean_born_charges_e": {"Hf": 5.08, "O": -2.54, "Ti": 4.86, "Zr": 5.16}}, "run_times": ["r²SCAN+rVV10 relaxation, perturbation theory with a field and Allen–Feldman sums in our DFT code (102 atoms): 697 s on 16 vCPUs (AMD EPYC)."]}